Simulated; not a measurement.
{"formula": "PrPO4", "space_group": "P2_1/c", "property": "dielectric response", "method": {"name": "r²SCAN perturbation theory, at 0 K", "program": "our DFT code", "known_error": "In our tests against measurements, in r²SCAN, electronic permittivities of main-group and closed-shell compounds were typically 4% too high (65 crystals), and static ones under 20 were 4% off (85, mostly measured at room temperature); in oxides with 4f in the core, three electronic ones were within 7% and four static ones under 30 were 1 to 22% off."}, "notes": ["The indices and the reflectance, at normal incidence, hold well below the gap and above the vibrations, and the polarisability is by Clausius and Mossotti's relation. A single permittivity is a mean over directions, and the single index and the reflectance follow from the mean electronic permittivity. The principal indices are listed lowest first, and the birefringence is their spread.", "Tensors have x along a and y in the plane of a and b, and a Born tensor is that of the atom at its site's listed position, with a row for each direction of the field. An element's sites are numbered in the structure's order.", "The listed frequencies are harmonic, at Γ and transverse, with each degenerate set given once. Stability away from Γ wasn't calculated.", "The remaining notes are on the crystal's structure and ground state.", "Pr is calculated as trivalent, with its 4f electrons held in the core, so their moment and levels are left out. Its PAW file is pslibrary's, regenerated with an added f projector that was set by agreement with VASP.", "Pr's filled 4f level can really lie above the anions' bands, and narrow the gap greatly.", "The gap in r²SCAN is usually too narrow, unless a real 4f level lies inside it."], "caution": "The crystal's structure or ground state is in some doubt; see the notes after the results.", "values": {"static_permittivity": 10.7, "electronic_permittivity": 3.3, "ionic_permittivity": 7.38, "refractive_index": 1.82, "principal_refractive_indices": [1.793, 1.795, 1.864], "birefringence": 0.07, "reflectance_below_the_gap": 0.084, "electronic_polarisability_Å3_per_formula_unit": 7.79, "static_permittivity_tensor": [[12.3, 0, 0.1], [0, 9.6, 0], [0.1, 0, 10.2]], "electronic_permittivity_tensor": [[3.47, 0, -0.02], [0, 3.22, 0], [-0.02, 0, 3.22]], "born_charges_e": [{"site": "Pr", "mean": 4.11, "tensor": [[4.2, 0.16, -0.08], [0.08, 4.08, -0.09], [-0.1, -0.17, 4.06]]}, {"site": "P", "mean": 3.59, "tensor": [[4.13, 0.06, 0.01], [0, 3.35, 0.05], [0.07, 0, 3.29]]}, {"site": "O1", "mean": -1.95, "tensor": [[-1.81, -0.44, -0.12], [-0.47, -2.26, -0.15], [-0.11, -0.1, -1.77]]}, {"site": "O2", "mean": -1.93, "tensor": [[-2.25, -0.45, 0.15], [-0.45, -2.43, 0.24], [0.11, 0.3, -1.12]]}, {"site": "O3", "mean": -1.93, "tensor": [[-2.16, 0.25, 0.34], [0.25, -1.51, -0.54], [0.36, -0.44, -2.11]]}, {"site": "O4", "mean": -1.9, "tensor": [[-2.11, 0.08, -0.3], [0.09, -1.23, 0.52], [-0.32, 0.48, -2.35]]}], "infrared_active_frequencies_cm-1": [93, 121, 130, 160, 164, 182, 197, 206, 208, 218, 243, 251, 257, 290, 298, 388, 400, 488, 497, 527, 551, 559, 568, 610, 628, 951, 954, 990, 995, 1026, 1035, 1082, 1095], "permittivity_that_each_adds": [0.13, 0.58, 0.08, 0.94, 0.27, 0.96, 0.4, 1.44, 0.73, 0.16, 0.05, 0.35, 0.1, 0.02, 0.13, 0.0, 0.0, 0.01, 0.0, 0.1, 0.13, 0.0, 0.01, 0.17, 0.0, 0.06, 0.02, 0.17, 0.04, 0.18, 0.0, 0.16, 0.01], "other_optical_frequencies_cm-1": [88, 91, 104, 125, 133, 145, 152, 158, 175, 185, 195, 225, 226, 234, 260, 266, 283, 288, 393, 412, 469, 512, 531, 555, 566, 584, 619, 620, 961, 969, 994, 1023, 1029, 1061, 1071, 1078], "highest_polar_longitudinal_frequency_cm-1": 1172}, "measured": ["Measured: highest zone-centre phonon 1094 cm⁻¹ (powder, 295 K, infrared absorption)."], "structure": {"cell": {"a": 6.453, "b": 7.034, "c": 8.215, "beta": 126.29}, "sites": [["Pr", "4e", 0.1823, 0.1583, 0.282], ["P", "4e", 0.3091, 0.6627, 0.1965], ["O", "4e", 0.1179, 0.6684, 0.6191], ["O", "4e", 0.1931, 0.5062, 0.2506], ["O", "4e", 0.3335, 0.6056, 0.0275], ["O", "4e", 0.4153, 0.2129, 0.1262]], "relaxed_in": "r²SCAN", "starting_structure": "a measured one from the Crystallography Open Database"}, "ground_state": {"method": "r²SCAN", "program": "our DFT code", "energy_above_hull_meV_per_atom": 0, "magnetic_order_without_4f_moments": "none"}, "notes_on_the_results": {"notes": ["Of the 7.38 that the ions add to the mean permittivity, 1.44 comes from the vibration at 206 cm⁻¹ (kinetic energy 50% O and 43% Pr), 0.96 from that at 182 cm⁻¹ (70% O and 21% Pr) and 0.94 from that at 160 cm⁻¹ (73% O and 17% Pr). The lowest vibration that adds 0.1 or more is at 93 cm⁻¹ (81% Pr and 14% O), and adds 0.13. The polar vibrations' mean frequency, weighted by what each adds and taken over inverse squares, is 187 cm⁻¹.", "The lowest optical vibration's kinetic energy is 72% Pr and 23% O, and the highest one's 58% O and 42% P.", "The structure's symmetry forbids piezoelectricity.", "The remaining notes are on the crystal's structure and ground state.", "Only estimates put some other structures of this formula higher, so one may still be lower. They rest partly on a stored DFT result in VASP's r²SCAN, shifted by a fit to the scale of our DFT code's r²SCAN, and partly on a structure that a learned potential relaxed, and DFT didn't."]}, "run_times": {"this_property": ["Our DFT code, r²SCAN DFPT Γ-point phonons, permittivity and Born charges with their ground state (24 atoms, 36 k-points): 7.9 min on 16 vCPUs (AMD EPYC)."]}}